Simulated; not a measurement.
{"formula": "SrO", "space_group": "Fm-3m", "property": "relaxed structure and ground state", "method": {"name": "vdW-DF3-opt2", "program": "VASP 6.6.1", "in_general": "The crystal is relaxed with density functional theory in VASP, a plane-wave PAW code, using vdW-DF3-opt2, a nonlocal van der Waals functional, with spin. DFT starts from a learned potential's guess (PET-MAD or PET-OMat) where that lies near the starting structure, and from the starting structure too where the guess goes far. A few collinear magnetic orders are tried wherever a moment survives, and the relaxation keeps the starting symmetry unless such an order lowers it. All this is at 0 K, for perfectly ordered crystals, without zero-point energy, spin–orbit coupling or a Hubbard U. VASP gives the energies, forces and stresses, and our own optimiser moves the atoms and the cell, with the stress corrected for the finite cutoff."}, "values": {"volume_Å3_per_atom": 17.04, "density_g_per_cm3": 5.05, "formation_energy_eV_per_atom": -2.981, "band_gap_eV": 3.26, "least_direct_gap_eV": 3.34, "magnetic_order": "none"}, "structure": {"cell": {"a": 5.147}, "sites": [["Sr", "4a", 0, 0, 0], ["O", "4b", 0.5, 0.5, 0.5]], "relaxed_in": "vdW-DF3-opt2", "starting_structure": "a measured one from the Crystallography Open Database", "before_relaxation": {"space_group": "Fm-3m", "cell": {"a": 5.143}, "sites": [["Sr", "4a", 0, 0, 0], ["O", "4b", 0.5, 0.5, 0.5]]}}, "measured": ["Measured at 298 K: a = 5.161 Å (Verbraeken et al., Journal of Materials Chemistry, 2009; COD 7200689). The relaxed volume is 0.8% smaller.", "The calculation began from the structure of COD 7102430 (Hayward, Chemical Communications, 2004, doi:10.1039/b312792c)."], "notes_on_the_results": {"notes": ["Relaxed SrO: space group Fm-3m, 2 atoms in the primitive cell, 17.04 Å³ per atom, 5.05 g/cm³", "Neighbours: Sr has 6 O at 2.57 Å [SrO₆ octahedron]. O has 6 Sr at 2.57 Å. The shortest Sr–Sr distance is 3.64 Å.", "Formation energy: −2.981 eV per atom, from fcc Sr (space group Fm-3m) and O₂ molecules.", "Magnetism: no moments survive from a start with parallel spins.", "Band gap (vdW-DF3-opt2): 3.26 eV, indirect, from Γ to X. The least direct gap is 3.34 eV, at X."]}, "run_times": {"this_calculation": ["VASP, vdW-DF3-opt2 single point, 2 runs (2 atoms): 12 s (8×8×8 k-mesh) and 13 s (5×5×5 k-mesh, spin-polarised, light settings) on 16 vCPUs.", "The learned potential PET-OMat, finite-difference Hessian to precondition DFT's relaxation (2 atoms): 12 s on 4 vCPUs (AMD EPYC).", "VASP, vdW-DF3-opt2 relaxation (2 atoms, 5×5×5 k-mesh, 3 steps): 24 s on 16 vCPUs (AMD EPYC).", "VASP, vdW-DF3-opt2 single point with band energies (2 atoms, 7×7×7 k-mesh, bands at 80 k-points): 23 s on 16 vCPUs (Intel Xeon).", "Together these used 20 vCPU-minutes."]}}